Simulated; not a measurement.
{"formula": "CaZn2P2", "space_group": "P-3m1", "property": "an insulator's band gap by Slater's half-occupation idea, a semilocal stand-in for GW", "method": {"name": "the DFT-1/2 method, starting from the crystal as relaxed in r²SCAN", "program": "VASP 6.6.1; Quantum ESPRESSO 7.5 for the free atoms' tabulated potentials", "run_in": "PBEsol-1/2", "in_general": "Ferreira, Marques and Teles's method (2008) adds to PBEsol the change in an atom's potential on losing half an electron, cut off to give the widest gap. It is self-consistent, without spin–orbit coupling. Quantum ESPRESSO's atomic code gives that change in the potential, and VASP the levels. Our own scripts trim the change, add it to the PAW data, choose the shells and radii, and find the band edges.", "caveats": ["Its base functional and its rule for d shells were kept here partly because the alternatives overshot measured gaps further, and this crystal may have been among those compared."]}, "caution": "Some of these results are doubtful; see the notes after them.", "structure": {"cell": {"a": 4.013, "c": 6.812}, "sites": [["Ca", "1a", 0, 0, 0], ["Zn", "2d", "1/3", "2/3", 0.3668], ["P", "2d", "1/3", "2/3", 0.7367]], "relaxed_in": "r²SCAN", "starting_structure": "a measured one from the Crystallography Open Database"}, "values": {"band_gap_in_PBEsol-1/2_in_eV": 1.91, "excess_of_the_least_direct_gap_over_the_band_gap_in_PBEsol-1/2_in_eV": 0.1}, "notes_on_the_results": {"notes": ["Band gap in PBEsol-1/2, by VASP, on the structure that r²SCAN gave: 1.91 eV, indirect, from Γ to M. The least direct gap is 2.02 eV, at Γ.", "In plain PBEsol, the valence top's projection on the atoms' orbitals is 79% P p and 15% Zn d. Half an electron was taken from P 3p.", "The radius was scanned on a coarser k-mesh, where plain PBEsol gives a gap of 0.74 eV. With P 3p's potential cut off at 1.69, 1.98 and 2.31 Å, the gap is 1.83, 1.91 and 1.70 eV, so 1.90 Å was taken, at the peak of a curve through those.", "With the correction, Zn 3d holds 19% of the top on that mesh, short of the quarter from which a shell is corrected. Correcting it too would give 2.06 eV there, in place of 1.91. That threshold is only a convention, and a like crystal may fall on its other side.", "With the correction, the projection is 75% P p and 20% Zn d at the valence top, and 28% Zn s, 24% Ca d, 12% P d and 12% Zn d at the conduction bottom. Only 50% of the bottom projects on the atoms' orbitals, so much of it lies outside their spheres, which those shares don't show.", "Band gap in r²SCAN itself, by our DFT code in the ground state: 1.12 eV, indirect, from Γ to M."]}, "run_times": {"this_calculation": ["VASP, PBEsol-1/2 ground state and band-edge search, with the coarser runs that choose the correction (5 atoms, 144 k-points): 47 s on 16 vCPUs (AMD EPYC)."]}}